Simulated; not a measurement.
{"material": "amorphous SiO₂/largely crystalline HfO₂ with an oxide layer of 50% Ca and 50% Sm", "family": "dipole layers between amorphous silica and largely crystalline hafnia", "design": {"dopant": "Sm", "codopant": "Ca", "share": 50}, "added_cations_1e14_per_cm2": {"Ca": 3.63, "Sm": 3.63}, "method": "Learned potentials made this structure. NEP89 quenched the two films, and PET-MAD relaxed them, and then, with every mass set to 25 u, melted the middle of the stack at 5000 K, held it at 3200 K for 4.5 ps, cooled it to 1400 K in 9 ps and then to 100 K, and relaxed it. r²SCAN in our DFT code at 500 eV (PAW, Γ point, dipole correction) then relaxed it for up to 12 steps, towards 0.12 eV/Å. Atoms tagged 0 stayed where the potentials put them, and those tagged 2 moved as one body. The undoped stacks' and crystalline oxides' values were calculated beforehand in our DFT code, with the same PAW files. A threshold shift is the vacuum step of a blank, which is the same stack with a layer of HfO₂, less this stack's. The learned potential is poor for open 4f shells, so it melted Y in place of Sm, and only the DFT relaxation tells the two apart. There Sm is trivalent, with its 4f electrons held in the core, so their levels are left out of the gap.", "check_against_measurements": "This method missed its check: for six elements, differences between mean shifts were 0.32 V off, where 0.25 was allowed and predicting no change gives 0.44. That supports a large change's direction, and not its size. The other quantities are unchecked. No measured shift was compared for Ca. No measured shift was compared for Sm.", "limits": "There is no silicon channel, gate metal or fixed charge, and the layer was put at the interface by hand. The potentials have no explicit long-range electrostatics. PET-MAD's energies favour large dipoles more than r²SCAN's do, so it probably exaggerates differences between layers. The slab's free faces can set its gap. The melt's height is fixed by an assumed volume for each oxide, which the added thickness mostly repeats.", "note": "This is one small glass. Its step scatters from glass to glass by 0.6 to 1.2 V, depending on the layer, so only the mean of many is a prediction. A state's shares are as our DFT code divides it among the atoms, and another division would give other shares.", "caution": "Some of these results are doubtful; see the notes after them.", "zero_of_the_shifts": "The blank only adds HfO₂ to HfO₂, which should shift nothing, yet its vacuum step lies 0.26 ± 0.05 V from that of the stack with no layer, for an unknown cause. So the zero of these shifts is unsure by about that much, and those from the blank were mostly more negative than the measured ones.", "threshold_shift_of_all_cells_V": {"mean": -0.645, "standard_error": 0.078, "cells": 128, "mean_from_the_stack_with_no_layer": -0.38}, "r2SCAN": {"vacuum_step_hafnia_less_silica_eV": -2.005, "slab_gap_eV": 3.419, "highest_filled_state_shares": {"O": 0.92, "Si": 0.01, "Hf": 0.02, "Sm": 0.03, "Ca": 0.02}, "lowest_empty_state_shares": {"O": 0.4, "Si": 0.0, "Hf": 0.6, "Sm": 0.0, "Ca": 0.0}, "threshold_shift_V": 0.653, "largest_force_left_eV_per_angstrom": 0.135, "dopants": {"Ca": {"effective_coordination_number": 5.37, "oxygen_bond_angstrom": 2.376, "share_of_its_oxygens_on_Si": 0.4, "share_of_its_oxygens_on_Hf": 0.6}, "Sm": {"effective_coordination_number": 5.24, "oxygen_bond_angstrom": 2.32, "share_of_its_oxygens_on_Si": 0.5, "share_of_its_oxygens_on_Hf": 0.56}}, "Si_O_Si_bridges": 42, "oxygens_on_one_Si": 12, "O_O_bonds": 0}, "structure_from_the_learned_potentials": {"cell_angstrom": [10.5, 10.5, 29.0], "elements": "O O O O Si O O Si O Si O Si O O O O O Si Si O O Si Si Si O Si O O O Si O O O Si Si O O O Si O Si O O Si O Si O O Si O O O O O Si O O O O O O Si O Si Si O O O Si O O Si O O Hf O O O O O Hf O Hf Hf O O O Hf Hf O Hf Hf O O Hf Hf O O O O O O O O O Hf O O Hf Hf O O O O O O O Hf O O O Hf Hf Hf O Hf Hf O O O Hf O O O Hf O O O Hf O Hf O Hf O O O O Sm O Ca Ca Ca Sm Sm O O O O O Ca Sm O", "tags": "111010101100111010101010011111110101000001110000000000011001110011110001112212122212112122222111111122121221212212112121112111222212211221112122111111111111111111", "positions_angstrom": [[0.989, 9.142, 12.241], [7.544, 7.995, 9.939], [9.57, 10.125, 10.746], [5.884, 2.443, 5.682], [2.53, 8.973, 11.64], [0.564, 1.267, 5.597], [7.007, 2.599, 12.053], [8.22, 1.629, 8.482], [9.108, 5.986, 9.236], [4.504, 5.164, 10.433], [4.979, 0.571, 7.447], [3.121, 4.092, 7.865], [7.142, 0.12, 13.824], [2.635, 8.49, 10.015], [8.854, 8.83, 12.912], [8.508, 2.124, 5.442], [7.925, 3.386, 14.473], [9.2, 8.319, 6.059], [2.469, 7.569, 8.694], [8.0, 7.351, 5.453], [5.815, 1.253, 9.874], [5.835, 0.018, 8.7], [7.252, 9.034, 13.349], [1.862, 1.843, 8.959], [3.276, 1.653, 5.813], [6.032, 8.089, 10.538], [8.644, 2.029, 9.985], [3.53, 4.986, 9.148], [10.141, 7.505, 10.92], [7.071, 4.872, 14.449], [9.688, 1.788, 12.337], [1.401, 6.389, 9.187], [7.012, 6.582, 7.73], [0.024, 6.204, 10.035], [3.934, 6.487, 6.352], [0.227, 4.924, 11.013], [9.583, 1.3, 7.679], [5.411, 6.386, 5.657], [4.66, 1.943, 6.632], [0.157, 7.94, 5.41], [6.974, 6.236, 6.129], [3.001, 0.032, 11.646], [3.115, 2.013, 9.957], [9.815, 1.22, 10.841], [1.915, 0.639, 7.868], [9.534, 1.0, 6.075], [1.792, 3.168, 7.997], [2.84, 7.321, 5.492], [8.152, 7.243, 8.69], [7.395, 0.229, 8.294], [2.162, 9.77, 5.607], [4.149, 7.168, 7.793], [7.429, 4.682, 5.811], [3.195, 5.057, 6.577], [1.643, 8.293, 5.99], [4.598, 2.047, 12.053], [5.584, 3.941, 10.374], [9.048, 9.944, 5.808], [7.467, 2.858, 7.724], [6.285, 8.654, 12.043], [3.534, 5.078, 11.696], [5.825, 2.437, 10.994], [4.41, 3.12, 7.721], [1.981, 0.748, 6.222], [3.108, 1.612, 11.549], [0.659, 1.624, 10.023], [5.385, 9.172, 9.46], [2.106, 2.5, 12.429], [7.337, 3.072, 6.116], [9.196, 7.953, 7.662], [1.437, 8.235, 7.586], [9.982, 8.882, 11.724], [2.506, 5.313, 13.99], [0.571, 8.941, 19.715], [2.351, 0.433, 23.162], [0.599, 6.831, 23.586], [2.498, 6.014, 18.018], [2.355, 9.68, 21.578], [7.512, 5.516, 13.046], [5.852, 9.687, 21.574], [9.35, 0.434, 23.16], [5.852, 7.16, 21.775], [9.16, 9.63, 19.281], [5.851, 0.437, 23.159], [8.838, 6.119, 18.372], [4.16, 8.458, 19.945], [5.851, 1.91, 21.769], [7.786, 2.055, 18.084], [7.603, 8.274, 22.058], [7.602, 4.391, 23.531], [5.851, 5.686, 23.163], [0.603, 3.019, 22.06], [4.103, 4.39, 23.535], [0.65, 3.194, 19.76], [7.526, 7.06, 17.248], [0.596, 2.177, 17.81], [4.564, 1.331, 16.103], [2.459, 3.389, 17.632], [0.645, 5.781, 16.234], [7.333, 0.445, 19.201], [0.602, 4.389, 23.531], [9.352, 7.155, 21.765], [4.405, 0.368, 19.062], [7.605, 6.834, 23.585], [7.595, 8.455, 19.982], [7.602, 3.023, 22.057], [2.352, 7.152, 21.772], [6.139, 5.962, 18.232], [4.1, 8.272, 22.062], [9.532, 4.658, 19.498], [7.602, 9.641, 23.533], [0.6, 9.639, 23.529], [5.865, 2.922, 18.021], [2.352, 1.902, 21.77], [9.686, 0.934, 18.507], [4.157, 5.702, 19.718], [4.1, 6.832, 23.59], [5.714, 4.404, 19.465], [9.353, 1.905, 21.771], [0.055, 2.23, 15.876], [4.025, 3.171, 19.862], [2.371, 4.66, 19.472], [4.101, 3.023, 22.06], [4.196, 7.115, 18.063], [5.936, 8.538, 17.71], [2.517, 9.735, 19.332], [2.351, 5.683, 23.164], [5.851, 4.438, 21.576], [4.101, 1.582, 23.586], [4.103, 9.64, 23.535], [4.002, 1.928, 17.86], [7.601, 1.584, 23.584], [9.349, 9.683, 21.575], [2.685, 8.564, 17.832], [5.901, 9.555, 19.488], [9.353, 4.432, 21.574], [0.602, 1.58, 23.589], [4.234, 6.642, 16.157], [1.678, 4.429, 12.506], [6.736, 8.23, 14.655], [9.351, 5.685, 23.158], [7.641, 3.525, 19.884], [0.603, 8.268, 22.057], [2.354, 4.431, 21.579], [7.775, 5.678, 15.734], [8.907, 8.612, 17.588], [10.417, 4.246, 13.537], [2.684, 5.112, 16.047], [5.517, 4.52, 14.575], [6.079, 10.056, 15.916], [4.481, 6.553, 13.65], [5.636, 2.288, 14.126], [8.936, 1.397, 14.462], [9.756, 4.431, 15.611], [7.656, 1.238, 16.326], [5.29, 6.637, 10.495], [9.332, 3.477, 17.805], [2.072, 0.872, 18.223], [0.656, 5.764, 19.74], [0.582, 7.25, 17.912], [8.754, 4.0, 12.093], [3.413, 8.062, 12.545]]}, "structure_after_r2SCAN": {"cell_angstrom": [10.5, 10.5, 29.0], "elements": "O O O O Si O O Si O Si O Si O O O O O Si Si O O Si Si Si O Si O O O Si O O O Si Si O O O Si O Si O O Si O Si O O Si O O O O O Si O O O O O O Si O Si Si O O O Si O O Si O O Hf O O O O O Hf O Hf Hf O O O Hf Hf O Hf Hf O O Hf Hf O O O O O O O O O Hf O O Hf Hf O O O O O O O Hf O O O Hf Hf Hf O Hf Hf O O O Hf O O O Hf O O O Hf O Hf O Hf O O O O Sm O Ca Ca Ca Sm Sm O O O O O Ca Sm O", "tags": "111010101100111010101010011111110101000001110000000000011001110011110001112212122212112122222111111122121221212212112121112111222212211221112122111111111111111111", "positions_angstrom": [[0.996, 9.075, 12.232], [7.564, 7.987, 9.942], [9.633, 10.049, 10.622], [5.884, 2.443, 5.682], [2.553, 8.926, 11.638], [0.564, 1.267, 5.597], [7.016, 2.36, 12.056], [8.22, 1.629, 8.482], [9.108, 5.958, 9.206], [4.556, 5.107, 10.418], [4.979, 0.571, 7.447], [3.121, 4.092, 7.865], [7.151, -0.105, 13.825], [2.646, 8.419, 10.022], [8.852, 8.767, 12.778], [8.508, 2.124, 5.442], [8.056, 2.969, 14.537], [9.2, 8.319, 6.059], [2.48, 7.537, 8.669], [8.0, 7.351, 5.453], [5.77, 1.186, 9.89], [5.835, 0.018, 8.7], [7.216, 8.902, 13.157], [1.862, 1.843, 8.959], [3.276, 1.653, 5.813], [6.01, 8.067, 10.418], [8.652, 1.997, 9.99], [3.579, 4.969, 9.141], [10.202, 7.451, 10.839], [7.092, 4.376, 14.66], [9.743, 1.629, 12.3], [1.419, 6.324, 9.102], [7.012, 6.582, 7.73], [0.051, 6.132, 9.968], [3.934, 6.487, 6.352], [0.288, 4.897, 10.991], [9.583, 1.3, 7.679], [5.411, 6.386, 5.657], [4.66, 1.943, 6.632], [0.157, 7.94, 5.41], [6.974, 6.236, 6.129], [2.961, 0.005, 11.626], [3.107, 2.012, 9.968], [9.835, 1.144, 10.781], [1.915, 0.639, 7.868], [9.534, 1.0, 6.075], [1.792, 3.168, 7.997], [2.84, 7.321, 5.492], [8.152, 7.243, 8.69], [7.395, 0.229, 8.294], [2.162, 9.77, 5.607], [4.149, 7.168, 7.793], [7.429, 4.682, 5.811], [3.195, 5.057, 6.577], [1.643, 8.293, 5.99], [4.583, 1.986, 12.068], [5.641, 3.878, 10.413], [9.048, 9.944, 5.808], [7.467, 2.858, 7.724], [6.226, 8.762, 11.857], [3.59, 5.047, 11.674], [5.814, 2.356, 11.017], [4.41, 3.12, 7.721], [1.981, 0.748, 6.222], [3.089, 1.588, 11.552], [0.662, 1.617, 10.004], [5.377, 9.111, 9.324], [2.111, 2.493, 12.442], [7.337, 3.072, 6.116], [9.196, 7.953, 7.662], [1.437, 8.235, 7.586], [10.023, 8.821, 11.623], [2.688, 5.252, 13.99], [1.07, 8.248, 19.728], [2.834, -0.291, 23.129], [1.082, 6.108, 23.553], [3.058, 5.28, 17.942], [2.838, 8.956, 21.545], [7.227, 5.107, 13.23], [6.335, 8.963, 21.541], [9.833, -0.29, 23.127], [6.335, 6.436, 21.742], [9.678, 8.96, 19.286], [6.334, -0.287, 23.126], [9.386, 5.318, 18.226], [4.655, 7.773, 19.916], [6.334, 1.186, 21.736], [8.235, 1.328, 18.116], [8.086, 7.55, 22.025], [8.085, 3.668, 23.498], [6.334, 4.962, 23.13], [1.086, 2.295, 22.027], [4.586, 3.667, 23.502], [1.1, 2.488, 19.726], [7.992, 6.467, 17.459], [1.04, 1.509, 17.712], [4.854, 0.752, 16.065], [2.88, 2.69, 17.618], [1.175, 5.064, 16.284], [7.859, -0.229, 19.334], [1.084, 3.665, 23.498], [9.835, 6.431, 21.732], [4.893, -0.336, 18.974], [8.088, 6.11, 23.552], [8.075, 7.701, 19.905], [8.085, 2.3, 22.024], [2.834, 6.428, 21.739], [6.602, 5.339, 18.364], [4.583, 7.548, 22.029], [10.028, 3.926, 19.486], [8.085, 8.918, 23.5], [1.083, 8.915, 23.496], [6.321, 2.231, 18.023], [2.835, 1.178, 21.737], [10.17, 0.214, 18.433], [4.601, 4.982, 19.751], [4.582, 6.108, 23.557], [6.172, 3.702, 19.462], [9.836, 1.182, 21.737], [0.425, 1.669, 15.813], [4.484, 2.453, 19.844], [2.844, 3.955, 19.418], [4.584, 2.299, 22.027], [4.656, 6.451, 18.074], [6.43, 7.936, 17.687], [2.994, 9.066, 19.312], [2.834, 4.959, 23.13], [6.334, 3.714, 21.543], [4.584, 0.858, 23.553], [4.586, 8.917, 23.502], [4.41, 1.274, 17.86], [8.083, 0.86, 23.55], [9.832, 8.959, 21.542], [3.136, 7.884, 17.836], [6.392, 8.902, 19.472], [9.835, 3.708, 21.541], [1.084, 0.857, 23.556], [4.723, 6.197, 16.136], [1.735, 4.44, 12.532], [6.634, 7.918, 14.274], [9.834, 4.961, 23.124], [8.112, 2.828, 19.88], [1.085, 7.545, 22.024], [2.837, 3.707, 21.546], [7.924, 5.282, 15.806], [9.476, 7.921, 17.621], [10.489, 4.171, 13.541], [3.348, 4.435, 15.861], [5.596, 3.857, 14.97], [6.262, 9.464, 15.888], [4.69, 6.533, 13.556], [5.796, 1.763, 14.064], [9.19, 0.926, 14.425], [10.007, 3.997, 15.746], [8.024, 0.491, 16.396], [5.346, 6.584, 10.459], [9.759, 2.729, 17.828], [2.512, 0.189, 18.221], [1.148, 5.064, 19.695], [1.113, 6.55, 17.873], [8.748, 3.863, 12.118], [3.455, 8.04, 12.553]]}, "notes_on_the_results": {"known_limit": "Where our DFT code holds a lanthanide's 4f shell in the core, it uses pslibrary's PAW files with an added f projector. That projector was set by agreement with VASP, so a repeat in VASP isn't wholly independent. "}, "run_times": ["melt and quench of 2 cells with the learned potential PET-MAD, 64 runs (162 atoms): 2,143 to 5,808 s each on 4 vCPUs (AMD EPYC, Intel Xeon).", "r²SCAN relaxation in our DFT code, 128 runs (162 atoms): 126 to 911 s each on 16 vCPUs (AMD EPYC, Intel Xeon).", "HSE06 single point in our DFT code, 4 runs (162 atoms): 661 to 1,191 s each on 16 vCPUs (AMD EPYC, Intel Xeon)."]}